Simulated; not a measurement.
{"formula": "Sn2GeTe3", "space_group": "P-3m1", "property": "infrared spectrum", "method": {"name": "r²SCAN+rVV10, from the harmonic vibrations at Γ and the Born charges, with the response to a field in r²SCAN", "program": "dft", "known_error": "In our tests of r²SCAN on 200 measured infrared and Raman lines of 41 crystals, half of the frequencies were within 1.6% and nine in ten within 7%, soft ones worst, but no intensity was compared with a measurement."}, "notes": ["By symmetry, the optical modes are 2A1g + 2Eg, seen in Raman spectra alone; and 3A2u + 3Eu, seen in infrared spectra alone.", "The lines are at their harmonic, transverse frequencies, and a negative one is imaginary. Stability away from Γ wasn't calculated. Intensities are areas, averaged over directions and for a mole of the formula as it's written. A relative one has the largest as 100, and is null where symmetry forbids the line. Brackets give the direction of the field that is absorbed. Only the main shares of the kinetic energy are given.", "The remaining notes are on the crystal's structure and ground state.", "The ground state's two gaps alone don't show whether spin–orbit coupling has inverted the bands."], "caution": "Some of these results are doubtful; see the notes after them.", "values": {"infrared_active_lines": 6, "strongest_line_cm-1": null}, "structure": {"cell": {"a": 4.376, "c": 10.744}, "sites": [["Sn", "2d", "1/3", "2/3", 0.3258], ["Ge", "1a", 0, 0, 0], ["Te", "1b", 0, 0, 0.5], ["Te", "2d", "1/3", "2/3", 0.8475]], "relaxed_in": "r²SCAN+rVV10", "starting_structure": "a calculated one from the Materials Project"}, "ground_state": {"method": "r²SCAN+rVV10", "program": "dft", "energy_above_hull_meV_per_atom": 21, "magnetic_order": "none"}, "notes_on_the_results": {"notes": ["In r²SCAN+rVV10 the least direct gap is only 0.13 eV, under our limit of 0.3 eV, below which the response to a field may not be converged. So the spectrum's numbers are only as calculated, and the instability is unsure too. None but the number of lines counts as a value.", "The mode at 62i cm⁻¹ would give the strongest line if its frequency were real.", "The Born charges, as means over directions and each element's atoms, are 8.23 for Sn, 9.37 for Ge and −8.61 for Te.", "An imaginary frequency means that in r²SCAN+rVV10 the crystal would distort along that vibration. Moving the atoms along the vibration at 62i cm⁻¹ would lower the space group to Cm or C2, or further, depending on how its components are combined.", "Spin–orbit coupling more than halves the gap in r²SCAN+rVV10, so these values, which leave it out, may be far off.", "The remaining notes are on the crystal's structure and ground state.", "Learned potentials relaxed some other structures of this formula and put them higher, and DFT didn't calculate them, so one may still be lower.", "In r²SCAN+rVV10, a gap as narrow as this crystal's is often half the real one, or less."]}, "run_times": {"this_property": ["r²SCAN+rVV10 finite-difference Γ-point phonons with their ground state (6 atoms, 243 k-points): 37 s on 16 vCPUs (Intel Xeon).", "r²SCAN DFPT permittivity and Born charges with their ground state (6 atoms, 243 k-points, 6,561-point k-mesh for the density and further k-points of its own for the field's response): 7.3 min on 16 vCPUs (Intel Xeon).", "Together these used 2.1 vCPU-hours."]}}